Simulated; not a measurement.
{"material": "Im-3m Cr(100) on Ia-3 Dy₂O₃(110)", "family": "metals on semiconductors and insulators", "design": {"substrate": "Dy2O3", "film": "Cr", "fit": 1}, "method": "One abrupt interface between two stoichiometric slabs in vacuum, at 0 K, with the film strained to the substrate. Indices are on the axes of each space group's standard setting. Each crystal was relaxed beforehand in r²SCAN+rVV10 in VASP. The learned potential PET-MAD ranked its faces and endings, and with D3 chose the arrangement, and but for magnetic metals and some other magnets set the film's thinning and inner displacements and each slab's far face, which DFT holds as they are. r²SCAN+rVV10 in our DFT code (PAW, 480 eV, dipole correction) relaxed up to 6 Å on each side of the interface, and the same atoms of each slab alone, for up to three pairs of endings. The values are those of the pair with the highest work of separation less the cost of its two cuts, which is the potential's less what the bare slabs gain in DFT. Band edges are those of the unstrained bulk crystals in HSE06, plus any spin–orbit shift from r²SCAN in VASP, lined up by the atoms' potentials in each slab's middle, and followed to the interface along any field there.", "check_against_measurements": {"summary": "The barriers were compared with published measurements on 249 pairs, whatever face was measured and with a pair's two barriers related by its measured gap, and were 0.45 eV off for electrons and 0.53 for holes (root mean square), with the largest misses on wide gaps. Their differences between two substrates under one metal beat predicting none, though for electrons only narrowly without the gaps of over 5 eV, but those between two metals on one substrate didn't: they were 0.44 eV off against 0.38, though 70% of those measured at 0.2 eV or more had the right sign. The works were compared with those of 62 pairs, mostly from liquid drops on ceramics or glass and then raised by 28% (the median by which the solid metals' calculated surface energies exceed their liquids' measured surface tensions), and were 0.76 J/m² too high on average, most of all on nitrides, SiC and diamond, and their differences were worse than predicting none (1.04 against 0.54 J/m²). The dipole is unchecked. Where two metals' barriers were calculated to differ by 0.65 eV or more, the measured difference was typically a third of that, so a ranking of metals is the calculation's, and may not hold in real contacts. The 25 electron barriers that were calculated at 0.6 eV or less, with 1.5 eV or more for holes, were 0.5 eV too low on average. About a fifth of the library was added after this comparison: most of its magnets, ordered alloys and semimetals, every crystal of over 24 atoms, and those with Pr, Nd or a noble gas. Eleven electron barriers with those metals, seven of them Cr's, were then 0.77 eV off, or 0.43 without Cr on BN, which was 2.2 eV too low. Three more were stopped unfinished.", "properties": {"electron barrier": {"bar": "missed, with an error in a change of substrate of 0.63 eV, against a bar of 0.40 and 1.31 for predicting no change", "least_change_taken_as_resolved": "0.65 eV"}, "hole barrier": {"bar": "missed, with an error in a change of substrate of 0.80 eV, against a bar of 0.40 and 1.71 for predicting no change", "least_change_taken_as_resolved": "0.8 eV"}}, "failed": {"a barrier's change between two metals on one substrate": "an error of 0.44 eV, against a bar of 0.40 and 0.38 for predicting no change", "work of separation": "an error in a change of 1.04 J/m², against a bar of 0.45 and 0.54 for predicting no change"}}, "known_limit": "Against measurements of liquid metals on crystals with a gap, this method's works of separation did worse than predicting no change. They are those of ideal, clean faces, and can be many times the measured ones, above all on diamond, SiC and nitrides. Where our DFT code holds a lanthanide's 4f shell in the core, it uses pslibrary's PAW files with an added f projector. That projector was set by agreement with VASP, so a repeat in VASP isn't wholly independent.", "warnings": ["r²SCAN makes chromium's moments several times too large, and its real order is a spin-density wave, so these values needn't be real chromium's.", "The 4f electrons of Dy are held in the core, as for a trivalent atom, by pslibrary's PAW files with an added f projector that was set by agreement with VASP.", "Only those faces of Dy₂O₃ that have small cells were tried, so it may have one of lower energy.", "Chromium's calculated lattice constant is 2.3% over the measured one, so the strains aren't real chromium's.", "Nothing tests how far the two crystals would react in time, or whether this interface could be grown. Other faces, endings or oxygen contents can give very different values."], "substrate": {"formula": "Dy2O3", "space_group": "Ia-3", "lattice_lengths_A": [10.57, 10.57, 10.57], "face": "(110)", "cells_in_the_ending": 1, "outer_planes_before_relaxing": "Dy₃O₃, DyO₃ at 0.4 Å, DyO₃ at 1.9 Å, Dy₃O₂ at 2.2 Å", "on_the_relaxed_bare_face": "each element's outermost atom lies at a depth of 0.0 Å for O and 0.0 Å for Dy", "hse06_gap_eV": 5.49, "r2scan_rvv10_gap_without_spin_orbit_coupling_eV": 4.43, "spin_orbit_coupling_included": true, "bare_ionisation_energy_eV": 5.86, "bare_electron_affinity_eV": 0.37}, "film": {"formula": "Cr", "space_group": "Im-3m", "lattice_lengths_A": [2.951, 2.951, 2.951], "face": "(100)", "cells_in_the_ending": 1, "outer_planes_before_relaxing": "Cr, Cr at 1.5 Å, Cr at 3.0 Å", "space_group_note": "The group is that without the spins. The cell was relaxed in a magnetic order of lower symmetry.", "note": "The lattice lengths are the unstrained crystal's, and the bare levels the strained film's.", "bare_work_function_eV": 3.82}, "fit": "9 cells of Cr(100) on 1 of Dy₂O₃(110), with [013] along [1-1-1], in 79.0 Å² and 172 atoms; the film is strained by +3.4% and −2.5% in the plane and −0.5% along its normal", "values": {"electron_barrier_eV": 0.98, "hole_barrier_eV": 4.51, "work_of_separation_J_per_m2": 1.51, "shortest_distance_across_A": 2.01, "interface_dipole_eV": 2.47}, "standard_errors": {"electron_barrier_eV": 0.04, "hole_barrier_eV": 0.04, "interface_dipole_eV": 0.06, "shortest_distance_across_A": 0.02}, "definitions": {"electron_barrier_eV": "The substrate's conduction edge less the Fermi level.", "hole_barrier_eV": "The Fermi level less the substrate's valence edge.", "work_of_separation_J_per_m2": "The energy to part the interface into two relaxed slabs, with the film still strained.", "shortest_distance_across_A": "The shortest distance between an atom of the substrate and one of the film.", "interface_dipole_eV": "How far joining raises the film's levels against the substrate's, from where a common vacuum level puts them.", "standard_errors": "Rough allowances for tied endings, a field in a slab, charge in r²SCAN's bands or a semimetal's gap on the k-mesh. They aren't statistical, and leave out the method's own error."}, "search": ["the learned potential PET-MAD, with D3's dispersion, relaxed 32 placings of 2 pairs of endings, and has a work of separation of 1.68 J/m² for this one", "Dy₂O₃ ends, before relaxing and in one cell of its face, in Dy₃O₃, DyO₃ at 0.4 Å, DyO₃ at 1.9 Å, Dy₃O₂ at 2.2 Å", "Cr ends, before relaxing and in one cell of its face, in Cr, Cr at 1.5 Å, Cr at 3.0 Å", "the potential has no spin, and was given Y in place of Dy and V in place of Cr", "in the search, magnetic Cr kept its bulk's structure throughout"], "other_endings": ["in the same DFT with Dy₂O₃ ending in DyO₃, Dy₃O₂ at 0.4 Å, O at 0.6 Å, Dy₃O₃ at 2.1 Å, which ranks 0.00 J/m² behind: electron barrier 0.89 eV, hole barrier 4.60 eV, dipole +2.36 eV and work of separation 1.51 J/m², with a bare ionisation energy of 6.06 eV for Dy₂O₃ and Cr–O nearest across (its joined cell's furthest atom, of Dy, moved 0.39 Å; less sure, for a field in a slab)", "another pair of endings ties with the first, in this ranking or in the potential's alone, so its values could have come first"], "bonding": "shortest distance across 2.01 Å (Cr–O, the film's atom first); contacts within 1.17 times their covalent radii and 0.7 Å of both atoms' shortest: Cr–O 7.6 per nm² at 2.01–2.21 Å, Cr–Dy 7.6 per nm² at 2.72–3.32 Å", "magnetism": ["bulk Cr is antiferromagnetic, with 2.7 µB on Cr, which came lowest from 3 collinear starts in VASP's r²SCAN before it was relaxed, by 293 meV for each magnetic atom; longer and non-collinear orders weren't tried, and the real crystal's may differ", "in our DFT code's spheres, which differ from VASP's, its magnetic atoms nearest the interface have 2.6 to 3.2 µB on Cr, against 3.3 µB on Cr at the bare face; inside the slab they have 2.5 to 2.6 µB on Cr", "Cr's cells are counted as magnetic ones, and its slab's moments needn't cancel", "with spins started as in the bulk, the joined cell has −0.3 µB, and its parts 0.0"], "moments_of_the_structures_atoms_bohr_magnetons": [-0.0, -0.0, -0.0, -0.0, -0.0, -0.0, -0.0, -0.0, -0.0, -0.0, -0.0, 0.0, 0.0, 0.0, -0.0, -0.0, 0.0, 0.0, 0.0, -0.0, 0.0, -0.0, 0.0, 0.0, 0.0, -0.0, 0.0, 0.0, -0.0, 0.0, 0.0, 0.0, 0.0, 0.0, 0.0, -0.0, 0.0, 0.0, 0.0, 0.0, 0.0, 0.0, 0.0, 0.0, 0.0, 0.0, 0.0, 0.0, 0.0, 0.0, 0.0, 0.0, 0.0, 0.0, 0.0, 0.0, 0.0, 0.0, 0.0, 0.0, 0.0, 0.0, 0.0, 0.0, 0.0, 0.0, 0.0, 0.0, 0.0, 0.0, 0.0, 0.0, 0.0, 0.0, 0.0, 0.0, 0.0, 0.0, 0.0, 0.0, 0.01, 0.0, 0.01, 0.01, 0.0, 0.0, 0.01, 0.01, 0.0, 0.01, 0.03, 0.03, 0.03, 0.02, 0.03, 0.04, 0.02, 0.03, 0.03, 0.04, -3.3, 2.67, -2.49, 2.56, -2.51, 2.63, -2.63, 3.2, -3.3, 2.67, -2.49, 2.55, -2.52, 2.53, -2.54, 2.68, -3.3, 2.67, -2.49, 2.55, -2.51, 2.57, -2.48, 3.2, -3.3, 2.67, -2.51, 2.54, -2.56, 2.53, -2.52, 2.67, -3.3, 2.67, -2.5, 2.55, -2.55, 2.53, -2.57, 2.65, -3.3, 2.67, -2.5, 2.54, -2.54, 2.54, -2.61, 2.77, -3.3, 2.67, -2.49, 2.55, -2.51, 2.51, -2.51, 2.56, -3.3, 2.67, -2.5, 2.54, -2.55, 2.53, -2.43, 3.18, -3.3, 2.67, -2.49, 2.54, -2.52, 2.52, -2.49, 2.79], "structure": {"cell_A": [[9.154, 0.0, 0.0], [-3.051, 8.63, 0.0], [0.0, 0.0, 43.2]], "symbols": "O Dy O O Dy Dy O O Dy O Dy O O O Dy Dy O O O Dy O Dy O O Dy Dy O O Dy O Dy O O O Dy Dy O O O Dy O Dy O O Dy Dy O O Dy O Dy O O O Dy Dy O O O Dy O Dy O O Dy Dy O O Dy O Dy O O O Dy Dy O O O Dy O Dy O O Dy Dy O O Dy O Dy O O O Dy Dy O O O Dy Cr Cr Cr Cr Cr Cr Cr Cr Cr Cr Cr Cr Cr Cr Cr Cr Cr Cr Cr Cr Cr Cr Cr Cr Cr Cr Cr Cr Cr Cr Cr Cr Cr Cr Cr Cr Cr Cr Cr Cr Cr Cr Cr Cr Cr Cr Cr Cr Cr Cr Cr Cr Cr Cr Cr Cr Cr Cr Cr Cr Cr Cr Cr Cr Cr Cr Cr Cr Cr Cr Cr Cr", "substrate_atoms": 100, "positions_from_the_learned_potential_A": [[0.85, 4.25, 6.89], [4.31, 0.21, 7.08], [3.82, 2.33, 6.96], [6.64, 5.92, 7.11], [1.54, 2.22, 7.26], [4.6, 6.52, 7.29], [2.44, 6.97, 7.15], [-0.66, 1.95, 7.46], [-1.24, 4.16, 7.44], [2.26, 0.02, 7.5], [1.72, 5.34, 8.61], [5.24, 7.82, 8.84], [5.24, 0.81, 8.9], [4.03, 5.22, 8.88], [4.4, 2.99, 9.0], [-1.71, 7.25, 8.92], [6.59, 3.38, 9.14], [2.08, 3.1, 9.18], [-0.47, 5.39, 9.14], [7.47, 1.25, 9.25], [-0.73, 8.53, 10.56], [4.37, 6.62, 10.68], [2.05, 6.43, 10.63], [-0.46, 2.31, 10.82], [-1.51, 4.32, 10.9], [1.52, 8.63, 10.91], [6.58, 6.33, 10.96], [4.05, 2.21, 11.12], [1.73, 2.02, 11.12], [6.84, 0.07, 11.22], [-1.33, 7.41, 12.52], [6.58, 3.23, 12.6], [4.05, 5.57, 12.61], [-0.47, 5.25, 12.68], [1.72, 5.67, 12.76], [7.82, 1.36, 12.76], [2.05, 3.46, 12.84], [0.85, 7.83, 12.92], [0.85, 0.8, 12.93], [4.38, 3.38, 13.0], [3.9, 8.62, 14.31], [7.43, 4.45, 14.39], [-2.32, 6.71, 14.4], [3.78, 1.84, 14.54], [4.58, 6.47, 14.63], [1.53, 2.16, 14.63], [-0.73, 2.48, 14.72], [2.32, 6.24, 14.86], [1.72, 8.49, 14.87], [5.25, 4.32, 14.95], [7.82, 0.94, 16.26], [2.2, 3.51, 16.33], [-0.85, 5.11, 16.34], [1.0, 0.86, 16.42], [-1.72, 7.27, 16.5], [4.38, 2.96, 16.5], [0.47, 7.7, 16.57], [5.11, 7.37, 16.65], [5.63, 1.09, 16.66], [1.33, 5.53, 16.74], [5.38, 4.23, 18.05], [1.33, 2.3, 18.13], [8.16, 2.11, 18.14], [2.58, 6.61, 18.28], [4.58, 0.0, 18.37], [-1.53, 4.32, 18.37], [3.53, 2.02, 18.45], [-2.05, 6.52, 18.6], [4.77, 6.33, 18.61], [0.73, 4.4, 18.69], [4.77, 3.09, 19.97], [0.48, 7.54, 20.12], [1.0, 1.22, 20.09], [5.61, 0.93, 20.21], [7.81, 1.33, 20.17], [1.72, 5.67, 20.19], [5.1, 7.72, 20.42], [6.97, 3.51, 20.46], [3.9, 5.1, 20.45], [-1.73, 7.67, 20.42], [0.87, 4.33, 21.78], [4.33, 0.13, 21.89], [3.73, 2.39, 21.87], [6.82, 6.06, 22.04], [1.5, 2.14, 22.14], [4.58, 6.36, 22.15], [2.41, 6.87, 22.23], [8.44, 1.85, 22.23], [-1.23, 4.11, 22.42], [2.17, 0.02, 22.4], [1.71, 5.26, 23.66], [5.21, 7.6, 24.05], [5.05, 0.88, 24.02], [3.87, 4.97, 24.06], [4.81, 3.06, 23.7], [-1.76, 7.29, 23.8], [6.96, 3.14, 24.2], [1.37, 3.13, 24.23], [-0.43, 5.63, 24.21], [7.23, 0.85, 23.75], [0.19, 1.35, 36.31], [2.06, 0.39, 34.84], [0.19, 1.35, 33.37], [2.06, 0.39, 31.9], [0.19, 1.35, 30.43], [2.06, 0.39, 28.97], [0.19, 1.35, 27.5], [2.06, 0.39, 26.03], [6.63, 0.39, 36.31], [5.45, 8.06, 34.84], [6.63, 0.39, 33.37], [5.45, 8.06, 31.9], [6.63, 0.39, 30.43], [5.45, 8.06, 28.97], [6.63, 0.39, 27.5], [5.45, 8.06, 26.03], [0.87, 8.06, 36.31], [2.73, 7.1, 34.84], [0.87, 8.06, 33.37], [2.73, 7.1, 31.9], [0.87, 8.06, 30.43], [2.73, 7.1, 28.97], [0.87, 8.06, 27.5], [2.73, 7.1, 26.03], [-0.83, 4.23, 36.31], [1.04, 3.27, 34.84], [-0.83, 4.23, 33.37], [1.04, 3.27, 31.9], [-0.83, 4.23, 30.43], [1.04, 3.27, 28.97], [-0.83, 4.23, 27.5], [1.04, 3.27, 26.03], [5.61, 3.27, 36.31], [7.48, 2.31, 34.84], [5.61, 3.27, 33.37], [7.48, 2.31, 31.9], [5.61, 3.27, 30.43], [7.48, 2.31, 28.97], [5.61, 3.27, 27.5], [7.48, 2.31, 26.03], [2.9, 2.31, 36.31], [4.77, 1.35, 34.84], [2.9, 2.31, 33.37], [4.77, 1.35, 31.9], [2.9, 2.31, 30.43], [4.77, 1.35, 28.97], [2.9, 2.31, 27.5], [4.77, 1.35, 26.03], [-1.84, 7.1, 36.31], [0.02, 6.14, 34.84], [-1.84, 7.1, 33.37], [0.02, 6.14, 31.9], [-1.84, 7.1, 30.43], [0.02, 6.14, 28.97], [-1.84, 7.1, 27.5], [0.02, 6.14, 26.03], [4.6, 6.14, 36.31], [6.46, 5.18, 34.84], [4.6, 6.14, 33.37], [6.46, 5.18, 31.9], [4.6, 6.14, 30.43], [6.46, 5.18, 28.97], [4.6, 6.14, 27.5], [6.46, 5.18, 26.03], [1.89, 5.18, 36.31], [3.75, 4.23, 34.84], [1.89, 5.18, 33.37], [3.75, 4.23, 31.9], [1.89, 5.18, 30.43], [3.75, 4.23, 28.97], [1.89, 5.18, 27.5], [3.75, 4.23, 26.03]], "relaxed_positions_A": [[0.85, 4.25, 6.89], [4.31, 0.21, 7.08], [3.82, 2.33, 6.96], [6.64, 5.92, 7.11], [1.54, 2.22, 7.26], [4.6, 6.52, 7.29], [2.44, 6.97, 7.15], [-0.66, 1.95, 7.46], [-1.24, 4.16, 7.44], [2.26, 0.02, 7.5], [1.72, 5.34, 8.61], [5.24, 7.82, 8.84], [5.24, 0.81, 8.9], [4.03, 5.22, 8.88], [4.4, 2.99, 9.0], [-1.71, 7.25, 8.92], [6.59, 3.38, 9.14], [2.08, 3.1, 9.18], [-0.47, 5.39, 9.14], [7.47, 1.25, 9.25], [-0.73, 8.53, 10.56], [4.37, 6.62, 10.68], [2.05, 6.43, 10.63], [-0.46, 2.31, 10.82], [-1.51, 4.32, 10.9], [1.52, 8.63, 10.91], [6.58, 6.33, 10.96], [4.05, 2.21, 11.12], [1.73, 2.02, 11.12], [6.84, 0.07, 11.22], [-1.33, 7.41, 12.52], [6.58, 3.23, 12.6], [4.05, 5.57, 12.61], [-0.47, 5.25, 12.68], [1.72, 5.67, 12.76], [7.82, 1.36, 12.76], [2.05, 3.46, 12.84], [0.85, 7.83, 12.92], [0.85, 0.8, 12.93], [4.38, 3.38, 13.0], [3.9, 8.62, 14.31], [7.43, 4.45, 14.39], [-2.32, 6.71, 14.4], [3.78, 1.84, 14.54], [4.58, 6.47, 14.63], [1.53, 2.16, 14.63], [-0.73, 2.48, 14.72], [2.32, 6.24, 14.86], [1.72, 8.49, 14.87], [5.25, 4.32, 14.95], [7.82, 0.94, 16.26], [2.2, 3.51, 16.33], [-0.85, 5.11, 16.34], [1.0, 0.86, 16.42], [-1.72, 7.27, 16.5], [4.38, 2.96, 16.5], [0.47, 7.7, 16.57], [5.11, 7.37, 16.65], [5.63, 1.09, 16.66], [1.33, 5.53, 16.74], [5.38, 4.23, 18.05], [1.33, 2.3, 18.13], [8.16, 2.11, 18.14], [2.58, 6.61, 18.28], [4.58, 0.0, 18.37], [-1.53, 4.32, 18.37], [3.53, 2.02, 18.45], [-2.05, 6.52, 18.6], [4.77, 6.33, 18.61], [0.73, 4.4, 18.69], [4.79, 3.1, 19.99], [0.47, 7.54, 20.07], [0.98, 1.24, 20.05], [5.62, 0.93, 20.17], [7.82, 1.34, 20.2], [1.74, 5.68, 20.22], [5.1, 7.75, 20.36], [6.97, 3.53, 20.42], [3.91, 5.11, 20.42], [-1.74, 7.68, 20.45], [0.84, 4.34, 21.78], [4.35, 0.12, 21.86], [3.74, 2.37, 21.82], [6.84, 6.14, 22.03], [1.49, 2.16, 22.1], [4.6, 6.38, 22.19], [2.4, 6.83, 22.15], [8.41, 1.89, 22.27], [-1.31, 4.16, 22.45], [2.18, 0.03, 22.34], [1.75, 5.29, 23.66], [5.29, 7.73, 23.93], [5.07, 0.8, 23.9], [3.99, 5.06, 23.93], [4.34, 2.92, 23.87], [-1.69, 7.36, 23.84], [6.69, 3.2, 24.1], [1.95, 3.11, 24.05], [-0.4, 5.62, 24.08], [7.25, 0.97, 23.88], [0.15, 1.36, 36.36], [2.02, 0.4, 34.89], [0.15, 1.36, 33.42], [2.02, 0.4, 31.95], [0.15, 1.37, 30.46], [2.02, 0.41, 29.01], [0.13, 1.37, 27.42], [2.05, 0.4, 26.14], [6.59, 0.4, 36.36], [5.41, 8.07, 34.89], [6.59, 0.4, 33.42], [5.41, 8.07, 31.95], [6.6, 0.41, 30.47], [5.41, 8.09, 28.98], [6.62, 0.43, 27.47], [5.38, 7.96, 26.02], [0.83, 8.07, 36.36], [2.7, 7.12, 34.89], [0.83, 8.07, 33.42], [2.7, 7.12, 31.95], [0.83, 8.07, 30.48], [2.69, 7.12, 29.03], [0.82, 8.03, 27.52], [2.66, 7.12, 26.13], [-0.86, 4.24, 36.36], [1.0, 3.28, 34.89], [-0.86, 4.24, 33.42], [1.0, 3.28, 31.95], [-0.86, 4.23, 30.48], [1.01, 3.26, 28.97], [-0.85, 4.23, 27.54], [1.19, 3.16, 25.91], [5.58, 3.28, 36.36], [7.44, 2.32, 34.89], [5.58, 3.28, 33.42], [7.44, 2.32, 31.95], [5.57, 3.28, 30.47], [7.44, 2.33, 28.98], [5.53, 3.28, 27.52], [7.32, 2.64, 26.03], [2.86, 2.32, 36.36], [4.73, 1.36, 34.89], [2.86, 2.32, 33.42], [4.73, 1.36, 31.95], [2.87, 2.32, 30.47], [4.73, 1.35, 28.98], [2.9, 2.33, 27.47], [4.79, 1.12, 26.02], [-1.88, 7.12, 36.36], [-0.02, 6.16, 34.89], [-1.88, 7.12, 33.42], [-0.02, 6.16, 31.95], [-1.88, 7.12, 30.47], [-0.02, 6.15, 29.0], [-1.88, 7.11, 27.47], [-0.06, 6.0, 26.04], [4.56, 6.16, 36.36], [6.42, 5.2, 34.89], [4.56, 6.16, 33.42], [6.42, 5.2, 31.95], [4.56, 6.16, 30.49], [6.43, 5.2, 29.02], [4.56, 6.19, 27.58], [6.4, 5.18, 26.11], [1.85, 5.2, 36.36], [3.71, 4.24, 34.89], [1.85, 5.2, 33.42], [3.71, 4.24, 31.95], [1.85, 5.19, 30.47], [3.7, 4.25, 29.0], [1.84, 5.19, 27.48], [3.73, 4.53, 26.07]], "largest_force_eV_per_A": 0.068}, "run_times": ["structure search with the learned potential PET-MAD and D3 (172 atoms): 273 s on 16 vCPUs (AMD EPYC).", "r²SCAN+rVV10 potentials and edges of a bulk crystal in our DFT code (40 atoms): 9 s on 16 vCPUs (AMD EPYC).", "HSE06 band edges of a bulk crystal in our DFT code (40 atoms): 116 s on 60 vCPUs (AMD EPYC).", "r²SCAN+rVV10 relaxation of a slab in our DFT code, 7 runs (72 to 172 atoms): 38 to 3,752 s each on 16 vCPUs (AMD EPYC, Intel Xeon).", "r²SCAN+rVV10 single point of a slab in our DFT code, 2 runs (172 atoms): 658 to 892 s each on 60 vCPUs (AMD EPYC, Intel Xeon).", "r²SCAN+rVV10 single point of a slab in our DFT code, 3 runs (72 to 100 atoms): 47 to 87 s each on 16 vCPUs (AMD EPYC, Intel Xeon)."]}